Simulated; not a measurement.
{"material": "P6/mmm MgB₂(10-11) on P6₃/mmc Cr₂AlC(10-10)", "family": "joints between two conductors", "design": {"substrate": "Cr2AlC", "film": "MgB2", "fit": 1}, "method": "One abrupt interface between two stoichiometric slabs in vacuum, at 0 K, with the film strained to the substrate. Each crystal was relaxed beforehand in r²SCAN+rVV10 in VASP. The learned potential PET-MAD ranked its faces and endings, and with D3 chose the arrangement, and but for a ferromagnet set the film's thinning and inner displacements and each slab's far face, which DFT holds as they are. r²SCAN+rVV10 in our DFT code (PAW, 480 eV, dipole correction) relaxed up to 6 Å on each side of the interface, and the same atoms of each slab alone, for up to three pairs of endings. The values are those of the pair with the highest work of separation less what its two cuts cost in the potential.", "check_against_measurements": {"summary": "The works were compared with published values for 30 pairs. The 6 pairs of solid elements, whose values rest on estimated surface energies, were 0.27 J/m² off (root mean square), but the 24 of a metal on a carbide, nitride or boride, mostly measured as liquid drops and then raised by 28% (the median by which the solid metals' calculated surface energies exceed their liquids' measured surface tensions), were 1.3 J/m² too high on average, and their differences hardly beat predicting none (1.15 against 1.26 J/m²). The work functions of 41 faces, nearly all of elements, were 0.31 eV off, and 0.11 eV too low on average. Works between other compounds, and the distance, are unchecked. About a fifth of the library was added after this comparison: most of its magnets, ordered alloys and semimetals, every crystal of over 24 atoms, and those with Pr, Nd or a noble gas.", "properties": {"work of separation": {"bar": "missed, with an error in a change of 1.18 J/m², against a bar of 0.45 and 1.44 for predicting no change", "least_change_taken_as_resolved": "1.45 J/m²"}, "contact potential": {"bar": "missed, with an error in a change of 0.41 eV, against a bar of 0.30 and 0.82 for predicting no change", "least_change_taken_as_resolved": "0.45 eV"}}}, "warnings": ["Nothing tests whether the two crystals would react, or whether this interface could be grown. Other faces, endings or oxygen contents can give very different values."], "substrate": {"formula": "Cr2AlC", "space_group": "P6_3/mmc", "lattice_lengths_A": [2.824, 2.824, 12.603], "face": "(10-10)", "cells_in_the_ending": 1, "outer_planes_before_relaxing": "Al, Cr₂ at 0.8 Å, C₂ at 1.6 Å, Cr₂Al at 2.4 Å", "bare_work_function_eV": 4.45}, "film": {"formula": "MgB2", "space_group": "P6/mmm", "lattice_lengths_A": [3.068, 3.068, 3.491], "face": "(10-11)", "cells_in_the_ending": 1, "outer_planes_before_relaxing": "B, Mg at 0.4 Å, B at 0.7 Å, B at 2.1 Å", "bare_work_function_eV": 3.63}, "fit": "8 cells of MgB₂(10-11) on 3 of Cr₂AlC(10-10), with [10-1-2] along [1-210], in 106.8 Å² and 264 atoms; the film is strained by +2.7% and −3.4% in the plane and +0.8% along its normal", "values": {"work_of_separation_J_per_m2": 1.91, "shortest_distance_across_A": 1.99, "contact_potential_eV": -0.81}, "standard_errors": {}, "definitions": {"work_of_separation_J_per_m2": "The energy to part the interface into two relaxed slabs, with the film still strained.", "shortest_distance_across_A": "The shortest distance between an atom of the substrate and one of the film.", "contact_potential_eV": "The film's work function less the substrate's, on the bare faces that join."}, "search": ["the learned potential PET-MAD, with D3's dispersion, relaxed 32 placings, and has a work of separation of 2.13 J/m² for this one", "Cr₂AlC ends, before relaxing and in one cell of its face, in Al, Cr₂ at 0.8 Å, C₂ at 1.6 Å, Cr₂Al at 2.4 Å", "MgB₂ ends, before relaxing and in one cell of its face, in B, Mg at 0.4 Å, B at 0.7 Å, B at 2.1 Å"], "other_endings": [], "bonding": "shortest distance across 1.99 Å (B–Cr, the film's atom first); contacts within 1.17 times their covalent radii and 0.7 Å of both atoms' shortest: B–Cr 7.5 per nm² at 1.99–2.42 Å, B–Al 4.7 per nm² at 2.10–2.27 Å, Mg–C 1.9 per nm² at 2.32 Å, Mg–Al 2.8 per nm² at 2.56–2.75 Å, Mg–Cr 3.7 per nm² at 2.72–2.76 Å", "structure": {"cell_A": [[8.473, 0.0, 0.0], [0.0, 12.603, 0.0], [0.0, 0.0, 38.4]], "symbols": "Al Cr Cr C C Cr Cr Al Cr Cr Al C C Cr Cr Al Cr Cr Al C C Cr Cr Al Cr Cr Al C C Cr Cr Al Cr Cr Al C C Cr Cr Al Al Cr Cr C C Cr Cr Al Cr Cr Al C C Cr Cr Al Cr Cr Al C C Cr Cr Al Cr Cr Al C C Cr Cr Al Cr Cr Al C C Cr Cr Al Al Cr Cr C C Cr Cr Al Cr Cr Al C C Cr Cr Al Cr Cr Al C C Cr Cr Al Cr Cr Al C C Cr Cr Al Cr Cr Al C C Cr Cr Al B Mg B B Mg B B Mg B B Mg B B Mg B B Mg B B Mg B B Mg B B Mg B B Mg B B Mg B B Mg B B Mg B B Mg B B Mg B B Mg B B Mg B B Mg B B Mg B B Mg B B Mg B B Mg B B Mg B B Mg B B Mg B B Mg B B Mg B B Mg B B Mg B B Mg B B Mg B B Mg B B Mg B B Mg B B Mg B B Mg B B Mg B B Mg B B Mg B B Mg B B Mg B B Mg B B Mg B B Mg B B Mg B B Mg B B Mg B B Mg B", "substrate_atoms": 120, "positions_from_the_learned_potential_A": [[0.0, 9.45, 6.76], [1.41, 7.42, 7.65], [1.41, 11.49, 7.65], [8.47, 0.09, 8.1], [0.0, 6.22, 8.1], [1.41, 5.28, 9.05], [1.41, 1.02, 9.05], [1.41, 9.45, 9.12], [0.0, 7.34, 9.84], [0.0, 11.56, 9.84], [8.47, 3.15, 9.71], [1.41, 0.04, 10.65], [1.41, 6.26, 10.65], [2.83, 5.21, 11.47], [2.83, 1.1, 11.48], [2.82, 9.45, 11.49], [1.41, 7.36, 12.27], [1.41, 11.54, 12.27], [1.41, 3.15, 12.25], [0.0, 0.0, 13.07], [0.0, 6.3, 13.07], [1.41, 5.24, 13.89], [1.41, 1.06, 13.89], [1.42, 9.45, 13.93], [0.0, 7.4, 14.68], [0.0, 11.51, 14.68], [8.47, 3.15, 14.56], [1.43, 12.57, 15.51], [1.43, 6.34, 15.51], [2.81, 5.24, 16.36], [2.81, 1.07, 16.37], [2.85, 9.46, 16.51], [1.45, 7.36, 17.11], [1.45, 11.56, 17.11], [1.32, 3.15, 16.81], [0.01, 12.41, 17.98], [0.01, 6.5, 17.98], [1.29, 5.17, 18.48], [1.29, 1.13, 18.48], [8.37, 3.15, 19.15], [2.83, 9.45, 6.76], [4.24, 7.42, 7.65], [4.24, 11.49, 7.65], [2.82, 0.09, 8.1], [2.83, 6.22, 8.1], [4.24, 5.28, 9.05], [4.24, 1.02, 9.05], [4.24, 9.45, 9.12], [2.82, 7.34, 9.84], [2.83, 11.56, 9.84], [2.82, 3.15, 9.71], [4.24, 0.04, 10.65], [4.24, 6.26, 10.65], [5.65, 5.21, 11.47], [5.65, 1.1, 11.48], [5.65, 9.45, 11.49], [4.24, 7.36, 12.27], [4.24, 11.54, 12.27], [4.24, 3.15, 12.25], [2.82, 0.0, 13.07], [2.82, 6.3, 13.07], [4.24, 5.23, 13.91], [4.24, 1.08, 13.9], [4.23, 9.45, 13.93], [2.84, 7.39, 14.69], [2.84, 11.53, 14.7], [2.78, 3.15, 14.55], [4.24, 0.01, 15.53], [4.24, 6.3, 15.53], [5.67, 5.26, 16.39], [5.67, 1.05, 16.4], [5.6, 9.46, 16.47], [4.21, 7.29, 17.13], [4.21, 11.64, 17.13], [4.27, 3.15, 16.64], [2.8, 12.56, 18.11], [2.8, 6.35, 18.1], [4.23, 5.3, 18.98], [4.22, 1.0, 18.99], [2.88, 3.15, 18.74], [5.65, 9.45, 6.76], [7.06, 7.42, 7.65], [7.06, 11.49, 7.65], [5.65, 0.09, 8.1], [5.65, 6.22, 8.1], [7.06, 5.28, 9.05], [7.06, 1.02, 9.05], [7.06, 9.45, 9.12], [5.65, 7.34, 9.84], [5.65, 11.56, 9.84], [5.65, 3.15, 9.71], [7.06, 0.04, 10.65], [7.06, 6.26, 10.65], [0.0, 5.21, 11.47], [0.0, 1.1, 11.48], [8.47, 9.45, 11.49], [7.06, 7.36, 12.27], [7.06, 11.54, 12.27], [7.06, 3.15, 12.25], [5.65, 0.0, 13.07], [5.65, 6.3, 13.07], [7.06, 5.24, 13.89], [7.06, 1.06, 13.89], [7.05, 9.45, 13.93], [5.63, 7.38, 14.7], [5.63, 11.53, 14.7], [5.71, 3.15, 14.54], [7.04, 12.57, 15.5], [7.04, 6.34, 15.5], [8.47, 5.3, 16.32], [8.47, 1.0, 16.32], [0.01, 9.46, 16.43], [7.04, 7.38, 17.07], [7.04, 11.53, 17.07], [7.14, 3.15, 16.85], [5.64, 12.5, 18.09], [5.64, 6.41, 18.08], [7.15, 5.31, 18.6], [7.15, 0.99, 18.61], [5.66, 3.15, 18.84], [0.45, 7.89, 31.64], [7.02, 9.46, 31.51], [0.9, 9.46, 31.32], [1.91, 9.45, 29.72], [8.47, 7.88, 29.26], [6.6, 9.45, 29.03], [7.62, 9.45, 27.58], [1.53, 9.45, 27.22], [8.14, 7.87, 26.88], [0.69, 7.87, 25.46], [7.31, 9.45, 25.12], [1.21, 9.45, 24.76], [6.5, 7.89, 23.32], [0.39, 7.87, 23.08], [6.98, 9.45, 22.63], [7.84, 9.45, 20.89], [5.83, 7.85, 19.85], [8.12, 7.88, 20.68], [0.45, 11.04, 31.64], [7.02, 0.01, 31.51], [0.9, 0.01, 31.32], [1.91, 12.6, 29.72], [8.47, 11.03, 29.26], [6.6, 0.0, 29.03], [7.62, 12.6, 27.58], [1.53, 12.6, 27.22], [8.14, 11.02, 26.88], [0.69, 11.02, 25.46], [7.31, 12.59, 25.12], [1.22, 12.6, 24.76], [6.5, 11.01, 23.32], [0.39, 11.03, 23.08], [6.97, 12.57, 22.64], [7.87, 12.59, 21.08], [5.84, 11.06, 19.86], [8.12, 11.01, 20.68], [4.69, 9.46, 31.64], [2.78, 11.04, 31.51], [5.13, 11.04, 31.32], [6.14, 11.03, 29.72], [4.23, 9.45, 29.26], [2.37, 11.03, 29.03], [3.38, 11.03, 27.58], [5.76, 11.03, 27.22], [3.9, 9.45, 26.88], [4.93, 9.45, 25.46], [3.07, 11.02, 25.11], [5.46, 11.01, 24.75], [2.21, 9.45, 23.3], [4.64, 9.45, 22.97], [2.72, 11.01, 22.62], [3.78, 10.99, 21.16], [1.85, 9.45, 20.75], [4.2, 9.45, 20.6], [0.45, 1.59, 31.64], [7.02, 3.16, 31.51], [0.9, 3.16, 31.32], [1.91, 3.15, 29.72], [8.47, 1.58, 29.26], [6.6, 3.15, 29.03], [7.62, 3.15, 27.58], [1.53, 3.15, 27.22], [8.14, 1.57, 26.88], [0.69, 1.57, 25.46], [7.31, 3.15, 25.14], [1.22, 3.15, 24.77], [6.5, 1.55, 23.39], [0.37, 1.55, 23.02], [7.03, 3.15, 22.69], [8.05, 3.15, 21.32], [6.15, 1.59, 21.08], [0.01, 1.51, 20.45], [4.69, 0.01, 31.64], [2.78, 1.59, 31.51], [5.13, 1.59, 31.32], [6.14, 1.58, 29.72], [4.23, 0.0, 29.26], [2.37, 1.58, 29.03], [3.38, 1.57, 27.58], [5.76, 1.57, 27.22], [3.9, 12.6, 26.88], [4.93, 12.6, 25.46], [3.07, 1.57, 25.13], [5.45, 1.57, 24.77], [2.24, 12.59, 23.33], [4.63, 12.56, 23.04], [2.75, 1.55, 22.66], [3.75, 1.57, 21.21], [1.87, 12.58, 20.87], [4.21, 12.6, 20.67], [0.45, 4.74, 31.64], [7.02, 6.31, 31.51], [0.9, 6.31, 31.32], [1.91, 6.3, 29.72], [8.47, 4.73, 29.26], [6.6, 6.3, 29.03], [7.62, 6.3, 27.58], [1.53, 6.3, 27.22], [8.14, 4.72, 26.88], [0.69, 4.72, 25.46], [7.31, 6.31, 25.12], [1.21, 6.3, 24.76], [6.5, 4.75, 23.39], [0.37, 4.75, 23.02], [6.97, 6.33, 22.64], [7.87, 6.31, 21.08], [6.15, 4.71, 21.08], [0.01, 4.79, 20.44], [4.69, 3.16, 31.64], [2.78, 4.74, 31.51], [5.13, 4.74, 31.32], [6.14, 4.73, 29.72], [4.23, 3.15, 29.26], [2.37, 4.73, 29.03], [3.38, 4.72, 27.58], [5.76, 4.72, 27.22], [3.9, 3.15, 26.88], [4.93, 3.15, 25.46], [3.07, 4.73, 25.13], [5.45, 4.73, 24.77], [2.25, 3.15, 23.39], [4.62, 3.15, 23.05], [2.75, 4.75, 22.66], [3.75, 4.72, 21.21], [1.88, 3.15, 21.12], [4.25, 3.15, 20.55], [4.69, 6.31, 31.64], [2.78, 7.89, 31.51], [5.13, 7.89, 31.32], [6.14, 7.88, 29.72], [4.23, 6.3, 29.26], [2.37, 7.88, 29.03], [3.38, 7.88, 27.58], [5.76, 7.88, 27.22], [3.9, 6.3, 26.88], [4.93, 6.3, 25.46], [3.07, 7.88, 25.11], [5.47, 7.89, 24.75], [2.24, 6.31, 23.33], [4.63, 6.35, 23.04], [2.72, 7.9, 22.62], [3.78, 7.92, 21.17], [1.87, 6.32, 20.87], [4.2, 6.3, 20.66]], "relaxed_positions_A": [[0.0, 9.45, 6.76], [1.41, 7.42, 7.65], [1.41, 11.49, 7.65], [8.47, 0.09, 8.1], [0.0, 6.22, 8.1], [1.41, 5.28, 9.05], [1.41, 1.02, 9.05], [1.41, 9.45, 9.12], [0.0, 7.34, 9.84], [0.0, 11.56, 9.84], [8.47, 3.15, 9.71], [1.41, 0.04, 10.65], [1.41, 6.26, 10.65], [2.83, 5.21, 11.47], [2.83, 1.1, 11.48], [2.82, 9.45, 11.49], [1.41, 7.36, 12.27], [1.41, 11.54, 12.27], [1.41, 3.15, 12.25], [0.0, 0.0, 13.07], [0.0, 6.3, 13.07], [1.41, 5.25, 13.9], [1.41, 1.05, 13.9], [1.43, 9.45, 13.95], [0.0, 7.4, 14.68], [0.0, 11.51, 14.68], [8.47, 3.15, 14.59], [1.41, 12.56, 15.52], [1.41, 6.35, 15.52], [2.8, 5.23, 16.34], [2.8, 1.07, 16.34], [2.84, 9.45, 16.54], [1.44, 7.33, 17.14], [1.44, 11.58, 17.14], [1.34, 3.15, 16.88], [0.01, 12.47, 18.0], [0.01, 6.44, 18.0], [1.34, 5.15, 18.54], [1.34, 1.15, 18.54], [8.39, 3.15, 19.2], [2.83, 9.45, 6.76], [4.24, 7.42, 7.65], [4.24, 11.49, 7.65], [2.82, 0.09, 8.1], [2.83, 6.22, 8.1], [4.24, 5.28, 9.05], [4.24, 1.02, 9.05], [4.24, 9.45, 9.12], [2.82, 7.34, 9.84], [2.83, 11.56, 9.84], [2.82, 3.15, 9.71], [4.24, 0.04, 10.65], [4.24, 6.26, 10.65], [5.65, 5.21, 11.47], [5.65, 1.1, 11.48], [5.65, 9.45, 11.49], [4.24, 7.36, 12.27], [4.24, 11.54, 12.27], [4.24, 3.15, 12.25], [2.82, 0.0, 13.07], [2.82, 6.3, 13.07], [4.24, 5.24, 13.91], [4.24, 1.07, 13.91], [4.24, 9.45, 13.94], [2.84, 7.38, 14.7], [2.84, 11.53, 14.7], [2.78, 3.15, 14.58], [4.24, -0.01, 15.57], [4.24, 6.31, 15.57], [5.67, 5.25, 16.37], [5.67, 1.05, 16.37], [5.61, 9.45, 16.54], [4.21, 7.29, 17.17], [4.21, 11.61, 17.17], [4.28, 3.15, 16.73], [2.81, 12.56, 18.12], [2.81, 6.34, 18.12], [4.21, 5.35, 19.01], [4.21, 0.95, 19.01], [2.9, 3.15, 18.88], [5.65, 9.45, 6.76], [7.06, 7.42, 7.65], [7.06, 11.49, 7.65], [5.65, 0.09, 8.1], [5.65, 6.22, 8.1], [7.06, 5.28, 9.05], [7.06, 1.02, 9.05], [7.06, 9.45, 9.12], [5.65, 7.34, 9.84], [5.65, 11.56, 9.84], [5.65, 3.15, 9.71], [7.06, 0.04, 10.65], [7.06, 6.26, 10.65], [0.0, 5.21, 11.47], [0.0, 1.1, 11.48], [8.47, 9.45, 11.49], [7.06, 7.36, 12.27], [7.06, 11.54, 12.27], [7.06, 3.15, 12.25], [5.65, 0.0, 13.07], [5.65, 6.3, 13.07], [7.06, 5.26, 13.9], [7.06, 1.04, 13.9], [7.05, 9.45, 13.96], [5.63, 7.38, 14.7], [5.63, 11.53, 14.7], [5.71, 3.15, 14.58], [7.06, 12.55, 15.53], [7.06, 6.36, 15.53], [8.47, 5.27, 16.3], [8.47, 1.03, 16.3], [0.02, 9.45, 16.49], [7.05, 7.36, 17.12], [7.05, 11.54, 17.12], [7.11, 3.15, 16.91], [5.63, 12.53, 18.08], [5.63, 6.37, 18.08], [7.13, 5.28, 18.64], [7.13, 1.02, 18.64], [5.65, 3.15, 18.97], [0.48, 7.89, 31.81], [7.04, 9.46, 31.68], [0.92, 9.47, 31.49], [1.93, 9.45, 29.89], [8.49, 7.88, 29.43], [6.63, 9.45, 29.2], [7.64, 9.45, 27.75], [1.55, 9.45, 27.39], [8.16, 7.87, 27.05], [0.72, 7.87, 25.63], [7.33, 9.45, 25.28], [1.22, 9.45, 24.9], [6.52, 7.89, 23.47], [0.4, 7.88, 23.21], [7.0, 9.45, 22.8], [7.84, 9.45, 21.12], [5.87, 7.79, 19.91], [8.12, 7.89, 20.82], [0.48, 11.04, 31.81], [7.04, 0.01, 31.68], [0.92, 0.01, 31.49], [1.93, 12.6, 29.89], [8.49, 11.03, 29.43], [6.63, 0.0, 29.2], [7.64, 12.6, 27.75], [1.55, 12.6, 27.39], [8.16, 11.02, 27.05], [0.72, 11.03, 25.63], [7.33, 12.6, 25.27], [1.23, 12.59, 24.91], [6.52, 11.01, 23.47], [0.4, 11.02, 23.21], [6.99, 12.57, 22.75], [7.89, 12.59, 21.15], [5.87, 11.11, 19.91], [8.12, 11.01, 20.82], [4.72, 9.47, 31.81], [2.8, 11.04, 31.68], [5.16, 11.04, 31.49], [6.17, 11.03, 29.89], [4.26, 9.45, 29.43], [2.39, 11.03, 29.2], [3.4, 11.03, 27.75], [5.79, 11.03, 27.39], [3.92, 9.45, 27.05], [4.95, 9.45, 25.63], [3.1, 11.02, 25.28], [5.48, 11.02, 24.92], [2.24, 9.45, 23.43], [4.67, 9.45, 23.13], [2.74, 11.0, 22.76], [3.82, 11.0, 21.26], [1.82, 9.45, 20.9], [4.17, 9.45, 20.76], [0.48, 1.59, 31.81], [7.04, 3.16, 31.68], [0.92, 3.16, 31.49], [1.93, 3.15, 29.89], [8.49, 1.58, 29.43], [6.63, 3.15, 29.2], [7.64, 3.15, 27.75], [1.55, 3.15, 27.39], [8.16, 1.57, 27.05], [0.72, 1.57, 25.63], [7.33, 3.15, 25.28], [1.24, 3.15, 24.93], [6.51, 1.55, 23.49], [0.38, 1.55, 23.17], [7.02, 3.15, 22.77], [8.03, 3.15, 21.39], [6.14, 1.56, 21.16], [0.01, 1.53, 20.53], [4.72, 0.01, 31.81], [2.8, 1.59, 31.68], [5.16, 1.59, 31.49], [6.17, 1.58, 29.89], [4.26, 0.0, 29.43], [2.39, 1.58, 29.2], [3.4, 1.57, 27.75], [5.79, 1.57, 27.39], [3.92, 12.6, 27.05], [4.95, 12.6, 25.63], [3.1, 1.56, 25.27], [5.48, 1.56, 24.92], [2.26, 12.59, 23.44], [4.65, 12.55, 23.17], [2.74, 1.55, 22.77], [3.75, 1.57, 21.28], [1.87, 12.57, 20.93], [4.2, 12.6, 20.76], [0.48, 4.74, 31.81], [7.04, 6.31, 31.68], [0.92, 6.31, 31.49], [1.93, 6.3, 29.89], [8.49, 4.73, 29.43], [6.63, 6.3, 29.2], [7.64, 6.3, 27.75], [1.55, 6.3, 27.39], [8.16, 4.72, 27.05], [0.72, 4.72, 25.63], [7.33, 6.31, 25.27], [1.23, 6.31, 24.91], [6.51, 4.74, 23.49], [0.38, 4.75, 23.17], [6.99, 6.34, 22.75], [7.89, 6.31, 21.15], [6.14, 4.74, 21.16], [0.01, 4.77, 20.53], [4.72, 3.16, 31.81], [2.8, 4.74, 31.68], [5.16, 4.74, 31.49], [6.17, 4.73, 29.89], [4.26, 3.15, 29.43], [2.39, 4.73, 29.2], [3.4, 4.73, 27.75], [5.79, 4.73, 27.39], [3.92, 3.15, 27.05], [4.95, 3.15, 25.63], [3.1, 4.74, 25.27], [5.48, 4.74, 24.92], [2.27, 3.15, 23.5], [4.65, 3.15, 23.2], [2.74, 4.74, 22.76], [3.75, 4.73, 21.28], [1.86, 3.15, 21.22], [4.24, 3.15, 20.72], [4.72, 6.31, 31.81], [2.8, 7.89, 31.68], [5.16, 7.89, 31.49], [6.17, 7.88, 29.89], [4.26, 6.3, 29.43], [2.39, 7.88, 29.2], [3.4, 7.88, 27.75], [5.79, 7.88, 27.39], [3.92, 6.3, 27.05], [4.95, 6.3, 25.63], [3.1, 7.88, 25.28], [5.48, 7.88, 24.92], [2.26, 6.31, 23.44], [4.65, 6.35, 23.17], [2.74, 7.9, 22.75], [3.82, 7.9, 21.26], [1.87, 6.33, 20.93], [4.2, 6.3, 20.76]], "largest_force_eV_per_A": 0.019}, "run_times": ["structure search with the learned potential PET-MAD and D3 (264 atoms): 468 s on 16 vCPUs (AMD EPYC).", "r²SCAN+rVV10 relaxation of a slab in our DFT code, 3 runs (120 to 264 atoms): 105 to 890 s each on 16 vCPUs (AMD EPYC, Intel Xeon).", "r²SCAN+rVV10 single point of a slab in our DFT code, 3 runs (120 to 264 atoms): 85 to 519 s each on 16 vCPUs (AMD EPYC, Intel Xeon)."]}